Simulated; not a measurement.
{"series": "Ions by the loss of vinyl from GeHₙ(vinyl), in the gas", "what_changes": "the number of H ligands, n", "about": "These values are gathered from the members' own records, and the series may have further members that aren't given here. A pair of members is compared in the methods that have both. The methods disagree on it if two put it in opposite orders, each by more than any stated margin, and it's otherwise too close to tell if one is within that margin. Signs are counted likewise. A percentage is null where the mean size is within the margin. Agreement between methods doesn't show that they're right.", "quantities": [{"quantity": "the threshold at 0 K of dissociative attachment, with the electron on what is lost, in eV", "methods_and_checks": ["A threshold is the least energy that an electron has to bring for the parts at rest, with no barrier or resonance calculated, and a negative one means that the step gives out energy. Single points in PySCF, in a triple-zeta basis with diffuse functions (quadruple zeta for CCSD(T)), on ωB97X-D3(BJ) structures, with a shared spin–orbit shift and, unless the value is vertical, zero-point energy. A member may never have been made. Each ion has the lowest form that any start reached. Other isomers weren't searched for, and may lie lower. Thresholds of attachment aren't checked against measurements."], "members": [{"member": "e⁻ + Ge(vinyl) → Ge + C2H3⁻", "note": "One determinant may give only part of the spin–orbit lowering of the free Ge, so thresholds that produce it may be too high.", "ωB97M-V": 2.31, "PBE0-D3(BJ)": 2.49, "r²SCAN-D4": 2.47, "B2GP-PLYP-D3(BJ)": 2.46, "CCSD(T)": 2.32}, {"member": "e⁻ + GeH(vinyl) → GeH + C2H3⁻", "ωB97M-V": 2.44, "PBE0-D3(BJ)": 2.58, "r²SCAN-D4": 2.51, "B2GP-PLYP-D3(BJ)": 2.59, "CCSD(T)": 2.49}, {"member": "e⁻ + GeH2(vinyl) → GeH2 + C2H3⁻", "ωB97M-V": 1.79, "PBE0-D3(BJ)": 2.1, "r²SCAN-D4": 2.15, "B2GP-PLYP-D3(BJ)": 2.01, "CCSD(T)": 1.89}, {"member": "e⁻ + GeH3(vinyl) → GeH3 + C2H3⁻", "ωB97M-V": 2.92, "PBE0-D3(BJ)": 3.02, "r²SCAN-D4": 2.91, "B2GP-PLYP-D3(BJ)": 3.07, "CCSD(T)": 2.99}], "agreement": {"margin": 0.05, "all methods": {"on_each_member's_sign": {"agree": 4, "disagree": 0}, "on_each_pair's_order": {"agree": 5, "disagree": 0, "too_close_to_tell": 1}}, "PBE0-D3(BJ) against ωB97M-V": {"on_each_member's_sign": {"agree": 4, "disagree": 0}, "on_each_pair's_order": {"agree": 6, "disagree": 0}, "mean_difference": 0.183, "mean_absolute_difference_as_percent_of_the_mean_size": 7.7, "mean_absolute_difference_in_changes_between_members_as_percent_of_their_mean_size": 19.0}, "r²SCAN-D4 against ωB97M-V": {"on_each_member's_sign": {"agree": 4, "disagree": 0}, "on_each_pair's_order": {"agree": 5, "disagree": 0, "too_close_to_tell": 1}, "mean_difference": 0.145, "mean_absolute_difference_as_percent_of_the_mean_size": 6.3, "mean_absolute_difference_in_changes_between_members_as_percent_of_their_mean_size": 34.1}, "B2GP-PLYP-D3(BJ) against ωB97M-V": {"on_each_member's_sign": {"agree": 4, "disagree": 0}, "on_each_pair's_order": {"agree": 6, "disagree": 0}, "mean_difference": 0.167, "mean_absolute_difference_as_percent_of_the_mean_size": 7.1, "mean_absolute_difference_in_changes_between_members_as_percent_of_their_mean_size": 6.0}, "CCSD(T) against ωB97M-V": {"on_each_member's_sign": {"agree": 4, "disagree": 0}, "on_each_pair's_order": {"agree": 6, "disagree": 0}, "mean_difference": 0.0575, "mean_absolute_difference_as_percent_of_the_mean_size": 2.4, "mean_absolute_difference_in_changes_between_members_as_percent_of_their_mean_size": 8.2}}}, {"quantity": "the threshold at 0 K of dissociative ionisation, in eV", "methods_and_checks": ["A threshold is the least energy that an electron has to bring for the parts at rest, with no barrier or resonance calculated, and a negative one means that the step gives out energy. Single points in PySCF, in a triple-zeta basis with diffuse functions (quadruple zeta for CCSD(T)), on ωB97X-D3(BJ) structures, with a shared spin–orbit shift and, unless the value is vertical, zero-point energy. A member may never have been made. Each ion has the lowest form that any start reached. Other isomers weren't searched for, and may lie lower. The check that follows covers only the members that are marked as within it. On 16 measured thresholds of dissociative ionisation (of halomethanes, three hydrides and three carbonyls), ωB97M-V is off by a mean of 0.25 eV (2.1%), which passes the limit of 3% that was set beforehand, as do its trends."], "members": [{"member": "e⁻ + Ge(vinyl) → Ge⁺ + C2H3 + 2 e⁻", "ωB97M-V": 10.67, "PBE0-D3(BJ)": 10.83, "r²SCAN-D4": 10.89, "B2GP-PLYP-D3(BJ)": 10.78, "CCSD(T)": 10.78}, {"member": "e⁻ + GeH(vinyl) → GeH⁺ + C2H3 + 2 e⁻", "ωB97M-V": 10.83, "PBE0-D3(BJ)": 10.94, "r²SCAN-D4": 10.97, "B2GP-PLYP-D3(BJ)": 10.93, "CCSD(T)": 10.93}, {"member": "e⁻ + GeH2(vinyl) → GeH2⁺ (as loosely held pieces) + C2H3 + 2 e⁻", "note": "GeH2⁺ has 2 stretched or broken Ge–H bonds (2.19 Å) and 1 new H–H contact at a bonding distance (0.77 Å). Without the long bonds, its pieces are Ge (Hirshfeld charge +0.82) and H2 (Hirshfeld charge +0.18). So this value isn't comparable with an intact ion's.", "ωB97M-V": 11.23, "PBE0-D3(BJ)": 11.43, "r²SCAN-D4": 11.51, "B2GP-PLYP-D3(BJ)": 11.36, "CCSD(T)": 11.44}, {"member": "e⁻ + GeH3(vinyl) → GeH3⁺ + C2H3 + 2 e⁻", "ωB97M-V": 11.52, "PBE0-D3(BJ)": 11.55, "r²SCAN-D4": 11.52, "B2GP-PLYP-D3(BJ)": 11.57, "CCSD(T)": 11.63}], "agreement": {"margin": 0.05, "all methods": {"on_each_member's_sign": {"agree": 4, "disagree": 0}, "on_each_pair's_order": {"agree": 5, "disagree": 0, "too_close_to_tell": 1}}, "PBE0-D3(BJ) against ωB97M-V": {"on_each_member's_sign": {"agree": 4, "disagree": 0}, "on_each_pair's_order": {"agree": 6, "disagree": 0}, "mean_difference": 0.125, "mean_absolute_difference_as_percent_of_the_mean_size": 1.1, "mean_absolute_difference_in_changes_between_members_as_percent_of_their_mean_size": 19.0}, "r²SCAN-D4 against ωB97M-V": {"on_each_member's_sign": {"agree": 4, "disagree": 0}, "on_each_pair's_order": {"agree": 5, "disagree": 0, "too_close_to_tell": 1}, "mean_difference": 0.16, "mean_absolute_difference_as_percent_of_the_mean_size": 1.4, "mean_absolute_difference_in_changes_between_members_as_percent_of_their_mean_size": 31.2}, "B2GP-PLYP-D3(BJ) against ωB97M-V": {"on_each_member's_sign": {"agree": 4, "disagree": 0}, "on_each_pair's_order": {"agree": 6, "disagree": 0}, "mean_difference": 0.0975, "mean_absolute_difference_as_percent_of_the_mean_size": 0.9, "mean_absolute_difference_in_changes_between_members_as_percent_of_their_mean_size": 8.5}, "CCSD(T) against ωB97M-V": {"on_each_member's_sign": {"agree": 4, "disagree": 0}, "on_each_pair's_order": {"agree": 6, "disagree": 0}, "mean_difference": 0.132, "mean_absolute_difference_as_percent_of_the_mean_size": 1.2, "mean_absolute_difference_in_changes_between_members_as_percent_of_their_mean_size": 11.2}}}, {"quantity": "the threshold at 0 K of dissociative attachment, with the electron on what remains, in eV", "methods_and_checks": ["A threshold is the least energy that an electron has to bring for the parts at rest, with no barrier or resonance calculated, and a negative one means that the step gives out energy. Single points in PySCF, in a triple-zeta basis with diffuse functions (quadruple zeta for CCSD(T)), on ωB97X-D3(BJ) structures, with a shared spin–orbit shift and, unless the value is vertical, zero-point energy. A member may never have been made. Each ion has the lowest form that any start reached. Other isomers weren't searched for, and may lie lower. Thresholds of attachment aren't checked against measurements."], "members": [{"member": "e⁻ + Ge(vinyl) → Ge⁻ + C2H3", "ωB97M-V": 1.86, "PBE0-D3(BJ)": 1.7, "r²SCAN-D4": 1.5, "B2GP-PLYP-D3(BJ)": 1.9, "CCSD(T)": 1.71}, {"member": "e⁻ + GeH(vinyl) → GeH⁻ + C2H3", "ωB97M-V": 2.08, "PBE0-D3(BJ)": 1.88, "r²SCAN-D4": 1.63, "B2GP-PLYP-D3(BJ)": 2.12, "CCSD(T)": 2.0}, {"member": "e⁻ + GeH2(vinyl) → GeH2⁻ + C2H3", "ωB97M-V": 1.48, "PBE0-D3(BJ)": 1.47, "r²SCAN-D4": 1.32, "B2GP-PLYP-D3(BJ)": 1.59, "CCSD(T)": 1.49}, {"member": "e⁻ + GeH3(vinyl) → GeH3⁻ + C2H3", "ωB97M-V": 1.99, "PBE0-D3(BJ)": 1.97, "r²SCAN-D4": 1.79, "B2GP-PLYP-D3(BJ)": 2.14, "CCSD(T)": 2.05}], "agreement": {"margin": 0.05, "all methods": {"on_each_member's_sign": {"agree": 4, "disagree": 0}, "on_each_pair's_order": {"agree": 5, "disagree": 1}}, "PBE0-D3(BJ) against ωB97M-V": {"on_each_member's_sign": {"agree": 4, "disagree": 0}, "on_each_pair's_order": {"agree": 5, "disagree": 1}, "mean_difference": -0.0975, "mean_absolute_difference_as_percent_of_the_mean_size": 5.3, "mean_absolute_difference_in_changes_between_members_as_percent_of_their_mean_size": 36.8}, "r²SCAN-D4 against ωB97M-V": {"on_each_member's_sign": {"agree": 4, "disagree": 0}, "on_each_pair's_order": {"agree": 5, "disagree": 1}, "mean_difference": -0.293, "mean_absolute_difference_as_percent_of_the_mean_size": 15.8, "mean_absolute_difference_in_changes_between_members_as_percent_of_their_mean_size": 53.4}, "B2GP-PLYP-D3(BJ) against ωB97M-V": {"on_each_member's_sign": {"agree": 4, "disagree": 0}, "on_each_pair's_order": {"agree": 5, "disagree": 0, "too_close_to_tell": 1}, "mean_difference": 0.085, "mean_absolute_difference_as_percent_of_the_mean_size": 4.6, "mean_absolute_difference_in_changes_between_members_as_percent_of_their_mean_size": 20.7}, "CCSD(T) against ωB97M-V": {"on_each_member's_sign": {"agree": 4, "disagree": 0}, "on_each_pair's_order": {"agree": 5, "disagree": 0, "too_close_to_tell": 1}, "mean_difference": -0.04, "mean_absolute_difference_as_percent_of_the_mean_size": 4.0, "mean_absolute_difference_in_changes_between_members_as_percent_of_their_mean_size": 37.3}}}]}